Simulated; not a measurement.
{"formula": "SrRu4Sb12", "space_group": "Im-3", "property": "thermal expansion", "method": {"name": "the quasi-harmonic approximation to first order (Grüneisen's relation), by finite displacements in r²SCAN", "program": "The DFT code for the forces and stresses, with our own scripts for the phonons and their sums", "known_error": "In our test of r²SCAN on 24 metals, mostly elements, the mean coefficient near 300 K was typically 10% from the measured one, and nine in ten were within 27%."}, "notes": ["The phonons are frozen waves at one special wavevector, in a supercell of 34 atoms, with the crystal pulled and pushed by up to 0.8%.", "The modes and the stiffness are kept as at 0 K, so above 300 K a real crystal's coefficient usually rises further than these do.", "The full quasi-harmonic approximation, which lets the crystal soften as it swells, is no surer than the first order. Here the full approximation takes each frequency as a straight line in the strain. In our test on seven cubic crystals, a fifth to a third of its rise over the first-order value came from that simplification.", "In our test, a finer set of wavevectors typically moved the Grüneisen parameter of a group of modes by under 0.1, but by up to 0.4, and its mean frequency by up to 6%.", "The listed modes are at the volume of 0 K, and their Grüneisen parameters are for pressure from all sides. A single mode's is less sure than a group's, above all at a low frequency.", "Left out are defects, melting and other changes of phase, and any anharmonicity beyond the modes' shift with strain.", "A mean coefficient is over the directions, and at one temperature unless a range is named. The bulk moduli are Reuss's bound. Those at 0 and 300 K are the static lattice's at those temperatures' volumes, so they have only the softening that comes from swelling. The modes are grouped by frequency, and their Grüneisen parameters are weighted by heat capacity. Those, the thermal pressures and any compliances are at the volume of 0 K with zero-point motion, and the mean coefficient is the thermal pressure over three times the modulus there.", "The values leave out spin–orbit coupling."], "values": {"mean_linear_expansion_at_300_K_1e-6_per_K": 9.1, "mean_linear_expansion_by_temperature_1e-6_per_K": {"100 K": 6.4, "200 K": 8.6, "300 K": 9.1, "400 K": 9.4, "500 K": 9.5, "700 K": 9.7, "1000 K": 9.9, "1300 K": 10.1}, "mean_linear_expansion_from_300_to_1000_K_1e-6_per_K": 9.6, "fully_quasi_harmonic_expansion_at_300_K_1e-6_per_K": 9.6, "electrons_part_of_expansion_1e-6_per_K": 0.2, "mean_gruneisen_parameter_at_300_K": 1.61, "mean_frequency_by_third_of_the_modes_cm-1": {"lowest": 79, "middle": 135, "highest": 194}, "gruneisen_parameter_by_third_of_the_modes": {"lowest": 1.0, "middle": 1.8, "highest": 2.1}, "part_of_mean_expansion_by_third_of_the_modes_1e-6_per_K": {"lowest": 1.9, "middle": 3.3, "highest": 3.8}, "thermal_pressure_at_300_K_MPa_per_K": 2.7, "zero_point_swelling_percent_of_volume": 0.31, "volume_at_300_K_Å3_per_atom": 24.3, "density_at_300_K_g_per_cm3": 7.85, "static_bulk_modulus_GPa": 100, "bulk_modulus_at_0_K_GPa": 98, "bulk_modulus_at_300_K_GPa": 96, "heat_capacity_at_constant_pressure_at_300_K_J_per_K_mol_atoms": 24.7, "specific_heat_at_300_K_J_per_g_K": 0.215, "electrons_part_of_heat_capacity_J_per_K_mol_atoms": 0.4, "calculated_wavevectors": [{"at": "H", "modes_as_cm-1_and_gruneisen_parameter": [[53, -0.2], [53, -0.2], [53, -0.2], [61, 2.1], [61, 2.1], [61, 2.1], [73, 0.5], [73, 0.5], [73, 0.5], [89, 1.2], [89, 1.2], [89, 1.2], [101, 1.8], [101, 1.8], [101, 1.8], [108, 0.2], [108, 0.2], [108, 0.2], [118, 2.7], [121, 0.5], [121, 0.5], [121, 0.5], [123, 2.5], [123, 2.5], [136, 2.3], [136, 2.3], [144, 1.9], [144, 2.0], [144, 2.0], [144, 2.0], [149, 2.1], [149, 2.1], [149, 2.1], [158, 1.6], [158, 1.6], [167, 1.9], [167, 1.9], [167, 1.9], [184, 2.11], [184, 2.11], [184, 2.11], [193, 1.91], [200, 1.45], [207, 2.35], [207, 2.35], [207, 2.35], [208, 2.31], [208, 2.31], [219, 2.41], [219, 2.41], [219, 2.41]]}]}, "structure": {"cell": {"a": 9.355}, "sites": [["Sr", "2a", 0, 0, 0], ["Ru", "8c", 0.25, 0.25, 0.25], ["Sb", "24g", 0, 0.1586, 0.3433]], "relaxed_in": "r²SCAN", "starting_structure": "a calculated one from the Materials Project"}, "ground_state": {"method": "r²SCAN", "program": "dft", "energy_above_hull_meV_per_atom": 0, "magnetic_order": "none"}, "notes_on_the_results": {"notes": ["The wavevectors were chosen by the learned potentials PET-OMAD and PET-MAD, which give 11.3 and 9.8 × 10⁻⁶/K for the mean coefficient at 300 K, on structures that the potentials relaxed and DFT didn't. In our tests such a set typically missed a denser one's mean coefficient by 1%, and one time in ten by 4%.", "Modes with a negative Grüneisen parameter cancel under 1% of what the rest adds to the mean coefficient.", "In DFT the crystal has no imaginary mode at the wavevectors that were calculated for these numbers, near the volume that zero-point motion gives it. The electrons are smeared by 0.25 eV, which can hide an instability that comes from states near the Fermi level. The crystal is stable throughout the zone in the learned potentials PET-OMAD, PET-MAD and PET-OMat, on structures that the potentials relaxed and DFT didn't.", "A separate calculation of its harmonic spectrum, by frozen waves, found no imaginary mode at its own wavevectors."]}, "run_times": {"this_property": ["The learned potential PET-OMAD, relaxation, and quasi-harmonic phonons in supercells (17-atom unit cell): 2.1 min on 4 vCPUs (AMD EPYC).", "The learned potential PET-MAD, relaxation, and quasi-harmonic phonons in supercells (17-atom unit cell): 88 s on 4 vCPUs (Intel Xeon).", "The learned potential PET-OMat, relaxation, and quasi-harmonic phonons in supercells (17-atom unit cell): 81 s on 4 vCPUs (Intel Xeon).", "r²SCAN single point, 10 runs (17 atoms, 5×5×5 k-mesh): 19 to 24 s each on 4 vCPUs (AMD EPYC), summing to 3.6 min.", "r²SCAN single point, 6 runs (34 atoms, 36 k-points): 41 to 81 s each on 16 vCPUs (AMD EPYC), summing to 6.2 min.", "Together these used 2.2 vCPU-hours."]}}